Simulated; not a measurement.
{"formula": "ScZrNiZn", "space_group": "F-43m", "property": "orbital make-up of the electronic states", "method": {"name": "r²SCAN, with Löwdin's projections of the states", "program": "our DFT code", "known_error": "In our tests on 61 crystals, our DFT code and VASP agreed within 0.05 eV on a centre and 1 point on a share nine times in ten, but another choice of orbitals often changes a share by 10 to 60% of itself, and typically moves a centre by 0.1 eV, or by 0.3 for an early metal's d and 0.7 for a metal's p."}, "notes": ["Our DFT code projects the states on free atoms' orbitals, made orthogonal by Löwdin's method, and our own script averages over energy, so counts and shares are approximate.", "A shell's centre is the mean energy of the middle 80% of its filled states, over all its element's atoms, and its marks are the means around their 10% and 90% points. Its count includes its share of the bonds, so a formally empty shell has one too.", "In our tests against measurement (in arXiv:1505.05245 and arXiv:2007.11150), r²SCAN put the d states of Zn and Cd 1.6 to 3.2 eV too high.", "Energies are from the Fermi level, and states are counted down to −12 eV, or −17 for Sc 3d, Zr 4d and Zn 3d. A shell may have gaps between its marks, so its centre is a mean and needn't be a level. Weight in a distant band can pull a mark far out, and the centre too.", "Densities of states are of both spins, and are converged to about 5%, except beside narrow peaks and in dips. Those at the Fermi level are averaged over about 0.1 eV, so beside a steep edge they take in its tail.", "The rest of the states lies in shells that aren't named, such as most elements' outer s, or in no orbital, as between the atoms. Most metals' empty p shells aren't projected on, so their neighbours' counts and shares take in part of that weight.", "The d shell of Sc is wide enough to take in part of the neighbours' states, so its weight in the filled states and at the Fermi level can be too high."], "caution": "The crystal's structure or ground state is in some doubt; see the notes after the results.", "values": {"filled_shells": {"Sc 3d": {"electrons_per_atom": 1.9, "centre_eV": -2.04, "lower_mark_eV": -4.5, "upper_mark_eV": -0.3}, "Zr 4d": {"electrons_per_atom": 3.5, "centre_eV": -2.06, "lower_mark_eV": -4.5, "upper_mark_eV": -0.4}, "Ni 3d": {"electrons_per_atom": 8.8, "centre_eV": -2.21, "lower_mark_eV": -2.8, "upper_mark_eV": -1.2}, "Zn 3d": {"electrons_per_atom": 9.9, "centre_eV": -7.48, "lower_mark_eV": -7.5, "upper_mark_eV": -7.4}}, "states_at_the_fermi_level_per_eV_per_atom": 0.84, "mean_states_per_eV_per_atom_in_ranges_from_the_fermi_level": {"−1.5 to 0 eV": 0.72, "−0.3 to 0 eV": 0.7, "0 to 0.3 eV": 0.97, "0 to 1.5 eV": 0.94}, "shares_at_the_fermi_level_percent": {"Zr 4d": 38, "Sc 3d": 24, "Ni 3d": 17, "the rest": 20}, "states_at_the_fermi_level_per_eV_per_atom_of_its_element": {"Sc 3d": 0.82, "Zr 4d": 1.28, "Ni 3d": 0.58, "Zn 3d": 0.016}}, "structure": {"cell": {"a": 6.505}, "sites": [["Sc", "4a", 0, 0, 0], ["Zr", "4b", 0.5, 0.5, 0.5], ["Ni", "4c", 0.25, 0.25, 0.25], ["Zn", "4d", 0.75, 0.75, 0.75]], "relaxed_in": "r²SCAN", "starting_structure": "a calculated one from the Alexandria database"}, "ground_state": {"method": "r²SCAN", "program": "our DFT code", "energy_above_hull_meV_per_atom": 108, "magnetic_order": "antiferromagnetic"}, "notes_on_the_results": {"notes": ["Within 1.5 eV of the Fermi level the density of states, per eV and atom and averaged over about 0.1 eV, is highest (1.55) at +0.40 eV. It stays above half of that from −0.13 to +0.58 eV. Within 1.5 eV of the Fermi level it is lowest (0.20) at +0.75 eV.", "The remaining notes are on the crystal's structure and ground state.", "Only some starts reach its moments, and DFT often gives such a metal moments that the real one lacks, so this one's may not be real."]}, "run_times": {"this_property": ["Our DFT code, r²SCAN single point with density of states (8 atoms, 384 k-points, 1,960-point k-mesh for the density of states, spin-polarised): 38 s on 16 vCPUs (AMD EPYC)."]}}